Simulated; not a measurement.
{"formula": "BiSbSe3", "space_group": "Pnma", "property": "point defect", "of": {"defect": "Pb on Bi's site"}, "method": {"name": "r²SCAN+rVV10 supercell at one k-point, searched from several starting structures in PBEsol, corrected for its size, and set against HSE06's band edges", "program": "VASP 6.6.1, with our DFT code for the band edges and the permittivity, and pydefect 0.10.1 for the correction", "known_error": "Twenty-four acceptors' levels were 0.26 eV from measured ones on average, and mostly too deep; formation energies were 0.5 eV off for Schottky and Frenkel pairs, nearly all in halides, and a like calculation of neutral oxygen vacancies was 0.8 eV off."}, "notes": ["Charges from +1 to −1 were calculated, in a supercell of 60 atoms whose images lie 11.6 Å apart. There, at one mean-value k-point, away from Γ, VASP relaxed nine defect structures with PBEsol, and then, with r²SCAN+rVV10, the best at each charge that the defect held. A relaxation stops, often at its first step in the second functional, once it is predicted to gain under 4 meV more in the first or 8 meV in the second, and that gain is counted. One that runs out of steps may have up to 50 meV left. The size correction (after Kumagai and Oba) uses a static permittivity of 16 to 128 by axis.", "Spin–orbit coupling is left out, and could move a level in the 6p shell of Pb by half an eV or more, though hardly one in its 6s shell.", "Only the nearest neighbours are listed, so longer bonds may be left out.", "The remaining notes are on the crystal's structure and ground state.", "The ground state's band edges weren't searched for again with spin–orbit coupling, so its gap with that may be too wide. The ground state's two gaps alone don't show whether spin–orbit coupling has inverted the bands.", "Without spin–orbit coupling, the gap in r²SCAN+rVV10 of a compound of Pb, Bi or Po can be far wider than the real one, as it is in PbTe and Bi₂Te₃.", "With spin–orbit coupling a gap in r²SCAN+rVV10 is usually too narrow, unless the bands are inverted, so it needn't be nearer the real one than the gap without."], "structure": {"cell": {"a": 11.902, "b": 4.065, "c": 11.578}, "sites": [["Bi", "4c", 0.0098, 0.25, 0.1671], ["Sb", "4c", 0.3517, 0.25, 0.9546], ["Se", "4c", 0.0543, 0.25, 0.6293], ["Se", "4c", 0.2105, 0.25, 0.3049], ["Se", "4c", 0.3728, 0.25, 0.5556]], "relaxed_in": "r²SCAN+rVV10", "starting_structure": "a calculated one from the Materials Project"}, "values": {"host_band_gap_eV": 1.34, "stable_charges": [1, -1], "transition_levels": [{"charges": "+1/-1", "above_valence_band_eV": 0.34, "below_conduction_band_eV": 1.0}], "formation_energy_with_fermi_level_at_valence_band_top_eV": {"+1": 0.15, "-1": 0.82}, "formation_energy_with_fermi_level_in_mid_gap_eV": 0.15, "growth_for_these_energies": {"favours_the_defect": "most", "chemical_potentials_from_elements_at_0_K_eV": {"Pb": -1.33, "Bi": -1.08}, "in_equilibrium_with": ["the phases into which the crystal would decompose, in its place", "solid Bi₂Se₃ from the Materials Project", "solid Sb₂Se₃ from the Materials Project", "solid PbSe from the Materials Project", "solid SbSe₂ (structure by analogy)"]}}, "ground_state": {"method": "r²SCAN+rVV10", "program": "our DFT code", "energy_above_hull_meV_per_atom": 5, "magnetic_order": "none"}, "notes_on_the_results": {"notes": ["Aligned by the mean electrostatic potential, HSE06's valence-band top lies 0.18 eV below r²SCAN+rVV10's, and its conduction-band bottom 0.10 eV above r²SCAN+rVV10's, whose gap is 1.06 eV with the supercell's settings. These values leave out spin–orbit coupling, which narrows the ground state's gap by 0.29 eV. Unless it is said below, a deep level stays put while those edges move, so its depth changes by that edge's shift.", "The level (+1/−1) takes more than one electron at once (negative U), and there the charge 0 lies 0.33 eV higher by a hydrogen-like estimate.", "At a charge of −1, it has 7 Se at 2.92 to 3.51 Å, where Bi had 7 Se at 2.78 to 3.58 Å. At a charge of +1, it has 7 Se at 2.92 to 3.31 Å, where Bi had 6 Se at 2.78 to 3.20 Å, and lies 0.4 Å off the site, and 2 Se atoms have moved 0.7 Å off their sites, and two Se have formed a bond of 2.41 Å.", "These energies put the crystal 5 meV per atom above its competing phases of other formulas, which is within the functional's error, so it is taken as level with them, which narrows the chemical potentials' range or fixes them.", "With the Fermi level less than 0.51 eV below the conduction-band bottom its energy is below zero, so it would form until it had pushed the Fermi level back."]}, "run_times": {"this_property": ["Our DFT code, r²SCAN single point (20 atoms, 20 k-points): 20 s on 4 vCPUs (Intel Xeon 6975P-C).", "Our DFT code, r²SCAN single point (20 atoms, 84 k-points): 15 s on 16 vCPUs (AMD EPYC).", "Our DFT code, r²SCAN single point with band energies, 3 runs (20 atoms, 20 k-points): from 13 s (bands at 22 k-points) to 21 s (bands at 54 k-points) on 16 vCPUs (AMD EPYC), summing to 50 s.", "Our DFT code, r²SCAN single point with band energies, 3 runs (20 atoms): from 18 s (20 k-points, bands at 10 k-points) to 28 s (32 k-points, bands at 4 k-points) on 4 vCPUs, summing to 72 s.", "Our DFT code, HSE06 single point with band energies (20 atoms, 32 k-points, bands at 3 k-points): 4.4 min on 32 vCPUs (AMD EPYC).", "Our DFT code, r²SCAN DFPT Γ-point phonons, permittivity and Born charges with their ground state (20 atoms, 40 k-points, further k-points of its own for the field's response): 49 min on 4 vCPUs (AMD EPYC 7R43).", "pydefect, finite-size charge corrections, 8 runs: 2 to 4 s each on 4 vCPUs (AMD EPYC), summing to 22 s.", "Its runs, timed or not, include those on the perfect crystal, and any on an element, but not those behind its hull of competing phases."]}}